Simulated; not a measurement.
{"series": "Ru(C2H5)* + H* → Ru* + C2H6*, on the clean faces of conductors", "what_changes": "the face", "about": "These values are gathered from the members' own records, and the series may have further members that aren't given here. A pair of members is compared in the methods that have both. The methods disagree on it if two put it in opposite orders, each by more than any stated margin, and it's otherwise too close to tell if one is within that margin. Signs are counted likewise. A percentage is null where the mean size is within the margin. Agreement between methods doesn't show that they're right.", "quantities": [{"quantity": "the reaction's energy, in eV", "methods_and_checks": ["Plane-wave PAW DFT. rev-vdW-DF2 made the structures and vibrations, from starts that learned potentials proposed, and r²SCAN+rVV10, optB88-vdW and RPBE are single points on those structures. optB88-vdW is close kin to rev-vdW-DF2, so their agreement shows little, and RPBE has no dispersion, so it binds large fragments too weakly. A star marks what is adsorbed. Each fragment is alone in its cell on a clean face, where a film that grows is crowded and rough. Energies are electronic, with no zero-point energy unless they say so. Against 9 binding energies of H, O and small molecules on Ru, Rh and Ir, derived from measurements, the mean absolute error was 0.33 eV (29% of the mean size) in rev-vdW-DF2, 0.49 (43%) in r²SCAN+rVV10, 0.33 (29%) in optB88-vdW and 0.29 (25%) in RPBE. In rev-vdW-DF2, all of them were too strong. RPBE's error is mostly that of NH₃ and two alkanes, which it binds too weakly or not at all. In rev-vdW-DF2, 7 differences between them of over 0.2 eV (0.61 on average) were 25% off, and 100% had the right sign. So rev-vdW-DF2 missed our pass mark (0.2 eV and 25%, with differences under 50% off and 85% right in sign). Trends between faces are barely tested. No measured case had a halogen, a precursor or a large ligand, or was on Mo or a compound. In all 26 whole reactions that were checked against tabulated enthalpies (of metal halides, carbonyls and RuO₄), all four methods put the way from the gaseous precursor to the film too far uphill, by a mean 1.6 to 1.9 eV a molecule (47% to 57% of the mean size). Their spread doesn't show this error, and how it's shared among the steps is unknown."], "members": [{"member": "Ru(0001)", "rev-vdW-DF2": 0.4, "r²SCAN+rVV10": 0.51, "optB88-vdW": 0.26, "RPBE": 0.33}, {"member": "Ru(10-11)", "rev-vdW-DF2": 0.57, "r²SCAN+rVV10": 0.68, "optB88-vdW": 0.48, "RPBE": 0.6}, {"member": "Ru(10-15)", "rev-vdW-DF2": 0.5, "r²SCAN+rVV10": 0.62, "optB88-vdW": 0.34, "RPBE": 0.24}], "agreement": {"margin": 0.05, "all methods but RPBE": {"on_each_member's_sign": {"agree": 3, "disagree": 0}, "on_each_pair's_order": {"agree": 3, "disagree": 0}}, "all methods": {"on_each_member's_sign": {"agree": 3, "disagree": 0}, "on_each_pair's_order": {"agree": 2, "disagree": 1}}, "r²SCAN+rVV10 against rev-vdW-DF2": {"on_each_member's_sign": {"agree": 3, "disagree": 0}, "on_each_pair's_order": {"agree": 3, "disagree": 0}, "mean_difference": 0.113, "mean_absolute_difference_as_percent_of_the_mean_size": 23.1, "mean_absolute_difference_in_changes_between_members_as_percent_of_their_mean_size": 5.9}, "optB88-vdW against rev-vdW-DF2": {"on_each_member's_sign": {"agree": 3, "disagree": 0}, "on_each_pair's_order": {"agree": 3, "disagree": 0}, "mean_difference": -0.13, "mean_absolute_difference_as_percent_of_the_mean_size": 26.5, "mean_absolute_difference_in_changes_between_members_as_percent_of_their_mean_size": 41.2}, "RPBE against rev-vdW-DF2": {"on_each_member's_sign": {"agree": 3, "disagree": 0}, "on_each_pair's_order": {"agree": 2, "disagree": 1}, "mean_difference": -0.1, "mean_absolute_difference_as_percent_of_the_mean_size": 24.5, "mean_absolute_difference_in_changes_between_members_as_percent_of_their_mean_size": 170.6}}}, {"quantity": "the barrier, as the rise from the reactants to the highest of them, the top and the products, in eV", "methods_and_checks": ["Plane-wave PAW DFT. rev-vdW-DF2 made the structures and vibrations, from starts that learned potentials proposed, and r²SCAN+rVV10, optB88-vdW and RPBE are single points on those structures. optB88-vdW is close kin to rev-vdW-DF2, so their agreement shows little, and RPBE has no dispersion, so it binds large fragments too weakly. A star marks what is adsorbed. Each fragment is alone in its cell on a clean face, where a film that grows is crowded and rough. Energies are electronic, with no zero-point energy unless they say so. Against 15 barriers of small molecules on Ru, Rh, Ir and NiAl, derived from measurements (three are those of functionals that match molecular beams, one of them RPBE), the mean absolute error was 0.41 eV (46% of the mean size) in rev-vdW-DF2, 0.50 (55%) in r²SCAN+rVV10, 0.35 (39%) in optB88-vdW and 0.16 (18%) in RPBE. On average rev-vdW-DF2 put the 7 from the gas 0.56 eV (77%) too low, the 5 splittings on the surface 0.29 eV (31%) too low and the 3 recombinations 0.28 eV (22%) too high. In rev-vdW-DF2, 29 differences between them of over 0.2 eV (0.87 on average) were 58% off, and 86% had the right sign. So rev-vdW-DF2 missed our pass mark (0.2 eV and 25%, with differences under 50% off and 85% right in sign). RPBE met it. Trends between faces are barely tested. No measured case had a halogen, a precursor or a large ligand, or was on Mo or a silicide. In all 26 whole reactions that were checked against tabulated enthalpies (of metal halides, carbonyls and RuO₄), all four methods put the way from the gaseous precursor to the film too far uphill, by a mean 1.6 to 1.9 eV a molecule (47% to 57% of the mean size). Their spread doesn't show this error, and how it's shared among the steps is unknown."], "members": [{"member": "Ru(0001)", "note": "On the lowest proposed path DFT couldn't converge this step's saddle, so the barrier is only an estimate, which may be too high or too low.", "rev-vdW-DF2": 0.82, "r²SCAN+rVV10": 0.89, "optB88-vdW": 0.79, "RPBE": 0.75}, {"member": "Ru(10-11)", "rev-vdW-DF2": 1.0, "r²SCAN+rVV10": 1.09, "optB88-vdW": 1.01, "RPBE": 0.95}, {"member": "Ru(10-15)", "r²SCAN+rVV10": 1.41, "optB88-vdW": 1.13, "RPBE": 1.05}]}]}